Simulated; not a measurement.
{"formula": "LaOs2Al2B", "space_group": "P4/mmm", "property": "Mössbauer parameters", "of": {"nucleus": "189Os"}, "method": {"name": "r²SCAN", "program": "dft", "known_error": "These runs use's own PAW data, which differ from the ground state's."}, "notes": ["The parameters are for atoms at rest. Velocities are for the γ ray of 36.2 keV. The coupling is eQVzz, for the ground level's tabulated quadrupole moment Q of +860 mb (Stone, IAEA, INDC(NDS)-0833, 2021).", "The isomer shift is against a source of ¹⁸⁹Ir, from the density at the nucleus by a straight line that is fitted to the measured shifts of 5 sites. So few sites, none of them in an alloy, make the known error itself unsure, and three of them are complex ions, which we calculated in salts of our own choice. We haven't compared this nucleus's calculated couplings with measured ones.", "Spin–orbit coupling is left out, which can move the gradients at and beside Os. In our tests it moved some heavy elements' by next to nothing, and Bi's in Bi₂Se₃ by over half."], "values": {"sites": {"Os": {"isomer_shift_mm_per_s": 0.1, "quadrupole_coupling_mm_per_s": -14.66, "Vzz_1e21_V_per_m2": -20.6, "asymmetry": 0.71, "Vzz_axis": "at right angles to c (towards a neighbouring B)"}}}, "structure": {"cell": {"a": 4.231, "c": 5.655}, "sites": [["La", "1a", 0, 0, 0], ["Os", "2e", 0, 0.5, 0.5], ["Al", "2h", 0.5, 0.5, 0.2447], ["B", "1b", 0, 0, 0.5]], "relaxed_in": "r²SCAN", "starting_structure": "a calculated one from the Open Quantum Materials Database"}, "ground_state": {"method": "r²SCAN", "program": "dft", "energy_above_hull_meV_per_atom": 0, "magnetic_order": "none"}, "notes_on_the_results": {"notes": ["By Löwdin's projections in the DFT code, Os's d orbitals hold 7.11 electrons, and dxy + dx²−y² − (dxz + dyz)/2 − dz² is +0.35, with z along the axis of Vzz. These counts move charge from anions to cations, so they compare only between sites with like neighbours, and to about 0.03 electron. A positive imbalance makes Vzz more positive, but uneven p orbitals, which aren't counted, often outweigh it."]}, "run_times": {"this_property": ["r²SCAN single point with electric field gradients (6 atoms, 3,920 k-points): 47 s on 4 vCPUs (Intel Xeon).", "r²SCAN single point with electric field gradients on a coarser k-mesh as a check (6 atoms, 1,792 k-points): 22 s on 4 vCPUs (Intel Xeon).", "r²SCAN single point (6 atoms, 864 k-points): 10 s on 4 vCPUs (AMD EPYC).", "Together these used 5.3 vCPU-minutes."]}}